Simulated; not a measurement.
{"series": "Capture at the levels of Fe_Mg in rock-salt MgO", "what_changes": "the charge", "about": "These values are gathered from the members' own records, and the series may have further members that aren't given here. A pair of members is compared in the methods that have both. The methods disagree on it if two put it in opposite orders, each by more than any stated margin, and it's otherwise too close to tell if one is within that margin. Signs are counted likewise. A percentage is null where the mean size is within the margin. Agreement between methods doesn't show that they're right.", "quantities": [{"quantity": "the level above the valence band, in eV", "methods_and_checks": ["DFT, in supercells of 120 to 224 sites, with the screened hybrid HSE06, r²SCAN with 1/ε∞ of exact exchange (DD-r²SCAN), the middle-range hybrid HISS and plain r²SCAN. Each has its own band edges and its own curves, along the line between the two charges' minima. A small v is a vacancy. HSE06's levels passed their lab check, missing 55 measured ones, mostly in Si, Ge and GaN, by 0.13 eV on average (10% of the gap), while HISS's and r²SCAN's failed it. HSE06's differences within a host missed by 0.14 eV, nearly their own mean size, its only three in oxides were about 0.4 eV too shallow, and no gate oxide or silicon nitride was checked."], "members": [{"member": "(+2/+1)", "HSE06": 0.23, "DD-r²SCAN": 0.64, "HISS": 0.39, "r²SCAN": 0.07}, {"member": "(+1/0)", "note": "Its own record has further notes.", "HSE06": 2.99, "DD-r²SCAN": 4.14, "HISS": 3.28, "r²SCAN": 2.52}, {"member": "(0/-1)", "HSE06": 6.0, "DD-r²SCAN": 7.47, "HISS": 6.68, "r²SCAN": 5.07}], "agreement": {"margin": 0.03, "all methods": {"on_each_member's_sign": {"agree": 3, "disagree": 0}, "on_each_pair's_order": {"agree": 3, "disagree": 0}}, "DD-r²SCAN against HSE06": {"on_each_member's_sign": {"agree": 3, "disagree": 0}, "on_each_pair's_order": {"agree": 3, "disagree": 0}, "mean_difference": 1.01, "mean_absolute_difference_as_percent_of_the_mean_size": 32.9, "mean_absolute_difference_in_changes_between_members_as_percent_of_their_mean_size": 18.4}, "HISS against HSE06": {"on_each_member's_sign": {"agree": 3, "disagree": 0}, "on_each_pair's_order": {"agree": 3, "disagree": 0}, "mean_difference": 0.377, "mean_absolute_difference_as_percent_of_the_mean_size": 12.3, "mean_absolute_difference_in_changes_between_members_as_percent_of_their_mean_size": 9.0}, "r²SCAN against HSE06": {"on_each_member's_sign": {"agree": 3, "disagree": 0}, "on_each_pair's_order": {"agree": 3, "disagree": 0}, "mean_difference": -0.52, "mean_absolute_difference_as_percent_of_the_mean_size": 16.9, "mean_absolute_difference_in_changes_between_members_as_percent_of_their_mean_size": 13.3}}}, {"quantity": "the mean of the two charges' relaxation energies, in eV", "methods_and_checks": ["DFT, in supercells of 120 to 224 sites, with the screened hybrid HSE06, r²SCAN with 1/ε∞ of exact exchange (DD-r²SCAN), the middle-range hybrid HISS and plain r²SCAN. Each has its own band edges and its own curves, along the line between the two charges' minima. A small v is a vacancy. These missed their lab check: 20 in HSE06, mostly in GaN, were too large by 0.17 eV on average (53% of their mean), as an offset and not a factor, though changes within a host were good to 28%."], "members": [{"member": "(+2/+1)", "note": "HSE06's, DD-r²SCAN's, HISS's and r²SCAN's rest on an extended curve.", "HSE06": 1.34, "DD-r²SCAN": 1.35, "HISS": 1.47, "r²SCAN": 1.26}, {"member": "(+1/0)", "note": "Its own record has further notes.", "HSE06": 1.23, "DD-r²SCAN": 1.33, "HISS": 1.32, "r²SCAN": 1.14}, {"member": "(0/-1)", "note": "r²SCAN's rests on an extended curve.", "HSE06": 1.24, "DD-r²SCAN": 1.31, "HISS": 1.31, "r²SCAN": 1.17}], "agreement": {"margin": 0.03, "all methods": {"on_each_member's_sign": {"agree": 3, "disagree": 0}, "on_each_pair's_order": {"disagree": 0}}, "DD-r²SCAN against HSE06": {"on_each_member's_sign": {"agree": 3, "disagree": 0}, "on_each_pair's_order": {"disagree": 0}, "mean_difference": 0.06, "mean_absolute_difference_as_percent_of_the_mean_size": 4.7, "mean_absolute_difference_in_changes_between_members_as_percent_of_their_mean_size": 81.8}, "HISS against HSE06": {"on_each_member's_sign": {"agree": 3, "disagree": 0}, "on_each_pair's_order": {"disagree": 0}, "mean_difference": 0.0967, "mean_absolute_difference_as_percent_of_the_mean_size": 7.6, "mean_absolute_difference_in_changes_between_members_as_percent_of_their_mean_size": 54.5}, "r²SCAN against HSE06": {"on_each_member's_sign": {"agree": 3, "disagree": 0}, "on_each_pair's_order": {"disagree": 0}, "mean_difference": -0.08, "mean_absolute_difference_as_percent_of_the_mean_size": 6.3, "mean_absolute_difference_in_changes_between_members_as_percent_of_their_mean_size": 18.2}}}, {"quantity": "the classical barrier to capturing an electron, in eV, where the level is in the gap and the curves give one under 2.5", "methods_and_checks": ["DFT, in supercells of 120 to 224 sites, with the screened hybrid HSE06, r²SCAN with 1/ε∞ of exact exchange (DD-r²SCAN), the middle-range hybrid HISS and plain r²SCAN. Each has its own band edges and its own curves, along the line between the two charges' minima. A small v is a vacancy. These missed their lab check: half of 16 in HSE06 were 0.12 to 2.3 eV where the measured activation energy is under 0.09, so a high one doesn't show that the real capture is slow."], "members": [{"member": "(+2/+1)", "note": "HSE06's is over 2.5."}, {"member": "(+1/0)", "note": "Its own record has further notes. HSE06's, DD-r²SCAN's, HISS's and r²SCAN's rest on an extended curve."}, {"member": "(0/-1)", "note": "r²SCAN's rests on an extended curve.", "DD-r²SCAN": 0.0, "HISS": 0.01, "r²SCAN": 0.06}]}, {"quantity": "the classical barrier to capturing a hole, in eV, where the level is in the gap and the curves give one under 2.5", "methods_and_checks": ["DFT, in supercells of 120 to 224 sites, with the screened hybrid HSE06, r²SCAN with 1/ε∞ of exact exchange (DD-r²SCAN), the middle-range hybrid HISS and plain r²SCAN. Each has its own band edges and its own curves, along the line between the two charges' minima. A small v is a vacancy. These missed their lab check: half of 16 in HSE06 were 0.12 to 2.3 eV where the measured activation energy is under 0.09, so a high one doesn't show that the real capture is slow."], "members": [{"member": "(+2/+1)", "note": "DD-r²SCAN's and r²SCAN's rest on an extended curve.", "DD-r²SCAN": 0.08}, {"member": "(+1/0)", "note": "Its own record has further notes."}, {"member": "(0/-1)", "note": "HSE06's is over 2.5."}]}]}